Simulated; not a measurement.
{"formula": "CsRhTeO6", "space_group": "P312", "property": "refractive index and optical absorption", "method": {"name": "r²SCAN by independent particles, moved to HSE06's gap, without excitons, local fields, phonons or spin–orbit coupling", "program": "dft", "known_error": "We have no test on magnets, and in our tests on 54 other crystals with direct gaps over 1.2 eV, it missed the refractive index measured below the gap by 3% on average."}, "notes": ["Spin–orbit coupling, which is left out, may change the gap and this spectrum.", "The onsets share the error of HSE06's gap. In our one test on a magnet of a 4d or 5d metal HSE06's gap was about 2 eV wider than the measured one, and in 44 magnetic insulators of 3d metals it missed by 0.7 eV on average.", "The remaining notes are on the crystal's structure and ground state.", "The magnetic orders were compared without spin–orbit coupling, which is strong on Rh, and can change which is lowest.", "r²SCAN can choose the wrong magnetic order, or give one to a crystal that really has none."], "caution": "Some of these results are doubtful; see the notes after them.", "structure": {"cell": {"a": 5.208, "c": 6.8}, "sites": [["Cs", "1a", 0, 0, 0], ["Rh", "1d", "1/3", "2/3", 0.5], ["Te", "1f", "2/3", "1/3", 0.5], ["O", "6l", 0.3912, 0.0018, 0.6626]], "relaxed_in": "r²SCAN", "starting_structure": "a calculated one from the Alexandria database"}, "values": {"refractive_index_at_long_wavelengths": 2.13, "electronic_permittivity": 4.55, "refractive_index_at_589_nm": 2.09, "refractive_index_at_589_nm_by_polarisation": {"across c": 2.12, "along c": 2.1}, "birefringence_at_long_wavelengths": 0.269, "birefringence_at_589_nm": 0.653, "abbe_number": null, "onset_of_direct_absorption_at_1_per_μm_eV": 1.88, "onset_above_band_gap_eV": 0.1, "onset_of_direct_absorption_at_10_per_μm_eV": 1.94, "direct_absorption_at_589_nm_per_μm": 10, "efficiency_of_an_ideal_solar_cell_0.5_μm_thick_by_direct_absorption_percent": 23.5}, "ground_state": {"method": "r²SCAN", "program": "dft", "energy_above_hull_meV_per_atom": 28, "magnetic_order": "antiferromagnetic"}, "notes_on_the_results": {"notes": ["Every transition is moved up by 1.25 eV, which makes the least direct gap 1.87 eV, as in HSE06. The band gap in HSE06 is 1.78 eV, and without phonons nothing is absorbed between the two.", "The transition across r²SCAN's least direct gap is forbidden or nearly so: its Kane energy 2|p|²/m is under 0.01 eV. No transition at that point up to 3.0 eV higher has a mean Kane energy of 1 eV. But absorption is strong just above that gap, so the transition across the least direct gap doesn't describe the edge.", "Some polarisation reaches 1 per μm at 1.87 eV, and at 2.25 eV all of them do, a spread of 0.38 eV. By axis, it is first reached at 1.87 eV across c and 2.25 eV along c.", "Up to 9 eV, the mean ε₂, smoothed by 0.1 eV, has peaks of 2.2 at 2.0 eV, 2.2 at 2.5 eV, 3.5 at 3.3 eV and 4.7 at 6.0 eV.", "Light of 589 nm lies above the direct gap, so the index there is the real part of a complex one, which we haven't tested and which can change fast with the wavelength. The mean index doesn't rise from 656 nm to 486, where it is 2.78 and 2.11, so it has no Abbe number.", "Sunlight (AM1.5G) offers 20.3 mA/cm² above the band gap of 1.78 eV, of which a film 500 nm thick on a mirror, with no reflection at its front, absorbs 17.3 by direct transitions. With only the radiative loss of a perfect absorber with that gap, a film's efficiency would be 23.5%. That is as uncertain as the absorption near the edge.", "The shift exceeds the gap that it corrects, so the strength of the absorption near the edge is uncertain. Where that absorption is strong, the index is uncertain too, even at long wavelengths. In a magnet one shift for all transitions is crude, and those within an ion's own shell, which colour many such crystals, are missing. If p, d or f levels of Te form a band edge, spin–orbit coupling mixes them, which can brighten a weak or forbidden transition, though not one that parity forbids, and can shrink the spread between polarisations.", "The order of its spins splits polarisations that the given structure makes alike, so the spread of the onsets is unsure, and the birefringence may owe something to that order.", "HSE06 can hold up moments and open a false gap in a compound of a 4d or 5d metal that is really a metal, as many ruthenates and molybdates are.", "The remaining notes are on the crystal's structure and ground state.", "Without a U, the gap in r²SCAN of a compound with moments on an open d shell can be several times too narrow."]}, "run_times": {"this_property": ["HSE06 single point with band energies (18 atoms, 24 k-points, bands at 5 k-points, spin-polarised): 73 s on 16 vCPUs (Intel Xeon).", "r²SCAN single point with independent-particle optics (18 atoms, 162 k-points, 152 bands, k·p interpolation between the k-points, spin-polarised): 69 s on 16 vCPUs (AMD EPYC).", "r²SCAN single point with independent-particle optics (18 atoms, 162 k-points, 1 k-point for the optics, 35 empty bands, spin-polarised): 57 s on 16 vCPUs (Intel Xeon).", "Together these used 53 vCPU-minutes."]}}